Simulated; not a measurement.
{"fragment": "Zr(cyclo[CCHCHCHCH])Cl3", "formula": "ZrC5H4Cl3", "face": "D0₂₃-ZrAl₃(110)", "about": "Part of a network of reactions for the thermal atomic layer deposition of ZrAl3 on itself. The slab was cut from the crystal at rev-vdW-DF2's lattice (a = 4.007, c = 17.296 Å), and is 8.6 Å thick, with its lowest 57% of atoms held and Al outermost. In rev-vdW-DF2 it had the lowest surface energy of 26 endings of 5 low-index faces that aren't polar, each in its smallest cell, at chemical potentials midway between those of the film's equilibria with its two neighbouring solids. In rev-vdW-DF2's tests of this slab with Cl, CO and an adatom, a finer k-mesh than the energies' moved an energy of adsorption by up to 0.03 eV (1.9%), a wider cell (where the site was the same) by 0.01 eV (0.7%), and more held layers by 0.05 eV (3.6%), where the percentages are of those energies' mean size. The film is taken to be this form of the crystal, though it may grow in another, or be amorphous.", "method": "Plane-wave PAW DFT. rev-vdW-DF2 made the structures and vibrations, from starts that learned potentials proposed, and r²SCAN+rVV10, optB88-vdW and RPBE are single points on those structures. optB88-vdW is close kin to rev-vdW-DF2, so their agreement shows little, and RPBE has no dispersion, so it binds large fragments too weakly. A star marks what is adsorbed. Each fragment is alone in its cell on a clean face, where a film that grows is crowded and rough. Energies are electronic, with no zero-point energy unless they say so. The slab is Al66Zr18, with its lowest 48 atoms held, in a cell of 1.47 nm² by 27.5 Å, with a dipole correction. Its k-mesh is 2×2 shifted for structures and 3×3 shifted for energies, which are extrapolated from a Gaussian smearing of 0.2 eV. Each energy had a search for lower electronic states. rev-vdW-DF2's also tested for a magnet, and the other methods have spin only where it found one. Free molecules and solids were relaxed in rev-vdW-DF2 too, in cells and meshes of their own, and each method has one cutoff for them and the slab. Atoms count as bonded within 1.22 times the sum of their covalent radii plus 0.1 Å, and hollows of different stacking aren't told apart. Wavenumbers are with the slab held still, so by the reduced mass the stretch of a bond to one of its atoms is too low, by up to about half where that atom is much the lighter.", "search": "The learned potential PET-MAD relaxed 112 starts, which were made by docking it at random sites. It then tried 96 changes to the lowest. Another learned potential relaxed 144 more starts. DFT relaxed 5 of the proposed structures.", "known_errors": ["Against 9 binding energies of H, O and small molecules on Ru, Rh and Ir, derived from measurements, the mean absolute error was 0.33 eV (29% of the mean size) in rev-vdW-DF2, 0.49 (43%) in r²SCAN+rVV10, 0.33 (29%) in optB88-vdW and 0.29 (25%) in RPBE. In rev-vdW-DF2, all of them were too strong. RPBE's error is mostly that of NH₃ and two alkanes, which it binds too weakly or not at all. In rev-vdW-DF2, 7 differences between them of over 0.2 eV (0.61 on average) were 25% off, and 100% had the right sign. So rev-vdW-DF2 missed our pass mark (0.2 eV and 25%, with differences under 50% off and 85% right in sign). Trends between faces are barely tested. No measured case had a halogen, a precursor or a large ligand, or was on Mo or a compound.", "In all 26 whole reactions that were checked against tabulated enthalpies (of metal halides, carbonyls and RuO₄), all four methods put the way from the gaseous precursor to the film too far uphill, by a mean 1.6 to 1.9 eV a molecule (47% to 57% of the mean size). Their spread doesn't show this error, and how it's shared among the steps is unknown.", "A random 75 early fragments were searched again, about three times as hard and from another seed. In rev-vdW-DF2 that found a state over 0.1 eV lower (3% of a mean formation energy) in 6 of them, by at most 0.8 eV. The larger ones among them had had about 50 to 65 starts on PET-MAD, where later ones have 112."], "first_starts_that_became_something_else_on_PET-MAD": {"Zr(cyclo[CCHCHCHCH])Cl2* + Cl*": 19, "Zr(cyclo[CCHCCHCH])Cl3* + H*": 2}, "formation_energy_eV": {"reaction": "Zr(solid) + 5 CH4(g) + 3 HCl(g) → Zr(cyclo[CCHCHCHCH])Cl3* + 9.5 H2(g)", "rev-vdW-DF2": -1.23, "r²SCAN+rVV10": -0.94, "optB88-vdW": -1.48, "RPBE": 1.2, "range": "2.68 eV, 221% of their mean size (0.54 eV without RPBE)", "signs": "differ, but only by RPBE's"}, "in_rev-vdW-DF2": {"bonded": "Zr to 4 Al and 1 Zr; C to 2 Al; Cl to 1 Al (×3)", "bonds_to_the_slab_Å": {"Zr1–Al(s)": [2.94, 3.14, 3.31, 3.51], "Zr1–Zr(s)": [3.24], "C2–Al(s)": [2.15, 2.21], "Cl11–Al(s)": [2.33], "Cl12–Al(s)": [2.33], "Cl13–Al(s)": [2.4]}, "own_bonds_Å": {"Zr1–C2": 2.7, "Zr1–C3": 2.68, "C2–C3": 1.45, "Zr1–C5": 2.57, "C3–C5": 1.42, "Zr1–C7": 2.51, "C5–C7": 1.41, "Zr1–C9": 2.52, "C2–C9": 1.44, "C7–C9": 1.42, "Zr1–Cl11": 2.64, "Zr1–Cl12": 2.64, "Zr1–Cl13": 2.64}, "bader_charge_e": -2.1, "bader_charges_e": {"Zr1": 1.59, "C2": -0.96, "C3": -0.18, "C5": -0.13, "C7": -0.14, "C9": -0.17, "Cl11": -0.79, "Cl12": -0.79, "Cl13": -0.78}, "work_function_eV": {"clean": 4.21, "with_it": 3.99}, "d_band_centre_of_the_bonded_atoms_when_clean_eV": 1.24, "largest_move_of_a_slab_atom_Å": 0.22, "poses_and_their_eV_above_it_on_the_structures_mesh": [["Zr to 4 Al and 1 Zr; C to 2 Al; Cl to 1 Al (×3)", 0.0], ["Zr to 4 Al and 1 Zr; C to 1 Al; Cl to 1 Al (×3)", 0.02], ["Zr to 4 Al and 1 Zr; C to 1 Al; Cl to 1 Al (×3)", 0.12], ["Zr to 4 Al and 1 Zr; C to 1 Al (×2); Cl to 1 Al (×3)", 0.17], ["Zr to 4 Al and 1 Zr; C to 2 Al; Cl to 1 Al (×3)", 0.28]], "structure_Å": "Zr1 0.00 0.00 1.75; C2 -2.67 -0.42 1.56; C3 -2.49 0.72 2.44; H4 -2.87 1.73 2.25; C5 -1.76 0.34 3.59; H6 -1.48 1.00 4.41; C7 -1.48 -1.04 3.48; H8 -0.97 -1.65 4.22; C9 -1.97 -1.49 2.23; H10 -1.91 -2.51 1.86; Cl11 0.99 -2.41 2.12; Cl12 0.20 2.56 2.36; Cl13 2.57 0.32 2.22; Zr(s) 0.37 0.37 -1.45; Al(s) -0.12 2.86 0.07; Al(s) -2.08 0.88 -0.13; Al(s) 2.97 -0.07 -0.11; Al(s) 1.00 -2.26 -0.20; Al(s) -4.05 -1.15 0.08"}, "run_times": ["a search for a fragment's poses with the learned potential PET-MAD (97 atoms): 1,393 s on 16 vCPUs (Intel Xeon).", "relaxations with a learned potential, and not DFT (97 atoms): 20 s on one shared H100.", "rev-vdW-DF2 relaxation of a slab, 6 runs (84 to 97 atoms): 34 to 442 s each on 16 vCPUs (AMD EPYC, Intel Xeon).", "rev-vdW-DF2 single point on a slab, with a search for lower electronic states, 4 runs (84 to 97 atoms): 20 to 357 s each on 16 vCPUs (AMD EPYC).", "r²SCAN+rVV10 single point on a slab, with a search for lower electronic states, 2 runs (84 to 97 atoms): 110 to 112 s each on 16 vCPUs (AMD EPYC).", "optB88-vdW single point on a slab, with a search for lower electronic states, 2 runs (84 to 97 atoms): 71 to 84 s each on 16 vCPUs (AMD EPYC, Intel Xeon).", "RPBE single point on a slab, with a search for lower electronic states, 2 runs (84 to 97 atoms): 30 to 56 s each on 16 vCPUs (AMD EPYC, Intel Xeon).", "rev-vdW-DF2 force constants of an adsorbate by finite differences in the DFT code, 3 runs (97 atoms): 285 to 633 s each on 16 vCPUs (AMD EPYC, Intel Xeon)."]}